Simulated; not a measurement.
{"formula": "SrTmIO6", "space_group": "P-31c", "property": "effective masses", "method": {"name": "r²SCAN without spin–orbit coupling or phonons, as the bare bands' conductivity masses, averaged over each edge's carriers at 300 K", "program": "Our DFT code and BoltzTraP2 26.3.1"}, "notes": ["A carrier's mass is the harmonic mean over directions.", "The distance to the next band is the least at one k-point, among the states within 0.1 eV of the edge.", "Real 4f levels, which are left out, can lie within the gap, and then take the place of a band edge.", "The remaining notes are on the crystal's structure and ground state.", "Tm is calculated as trivalent, with its 4f electrons held in the core, so their moment and levels are left out. Its PAW file is pslibrary's, regenerated with an added f projector that was set by agreement with VASP.", "Tm's empty 4f level may really lie below the conduction band, and narrow the gap.", "The gap in r²SCAN is usually too narrow, unless a real 4f level lies inside it.", "The ground state's values with spin–orbit coupling are our DFT code's without it, plus the changes that VASP finds in r²SCAN, since our DFT code can't add it with our PAW files that hold 4f electrons in the core."], "caution": "Some of these results are doubtful; see the notes after them.", "structure": {"cell": {"a": 5.535, "c": 10.231}, "sites": [["Sr", "2b", 0, 0, 0], ["Tm", "2c", "1/3", "2/3", 0.25], ["I", "2d", "2/3", "1/3", 0.25], ["O", "12i", 0.0451, 0.3951, 0.6455]], "relaxed_in": "r²SCAN", "starting_structure": "a calculated one from the Alexandria database"}, "values": {"electron_mass_mₑ": 0.71, "electron_masses_by_direction_mₑ": {"in the ab plane": 0.63, "along c": 0.93}, "electron_density_of_states_mass_mₑ": 0.68, "effective_density_of_conduction_states_at_300_K_per_cm3": 1.4e+19, "conduction_bottom_at": "Γ", "distance_to_the_next_conduction_band_eV": 0.35, "hole_mass_mₑ": 5.4, "hole_masses_by_direction_mₑ": {"in the ab plane": 4.5, "along c": 9.1}, "hole_density_of_states_mass_mₑ": 8.2, "effective_density_of_valence_states_at_300_K_per_cm3": 5.9e+20, "valence_top_at": "M", "distance_to_the_next_valence_band_eV": 0.0}, "ground_state": {"method": "r²SCAN", "program": "our DFT code", "energy_above_hull_meV_per_atom": 0, "magnetic_order_without_4f_moments": "none"}, "notes_on_the_results": {"on_the_method": {"known_error": "We have no test on bands as narrow as its holes', whose masses depend strongly on the functional, and whose real carriers often hop as small polarons."}}, "run_times": {"this_property": ["Our DFT code, r²SCAN single point with band energies (18 atoms, 48 k-points, bands at 35 k-points): 29 s on 4 vCPUs (Intel Xeon).", "Our DFT code, r²SCAN single point with band energies, 4 runs (18 atoms, 48 k-points): from 10 s (bands at 91 k-points) to 23 s (bands at 320 k-points) on 16 vCPUs (Intel Xeon), summing to 72 s.", "BoltzTraP2, band interpolation and Boltzmann transport (18 atoms, 8 bands, 283 irreducible k-points): 6 s on 4 vCPUs (AMD EPYC).", "Together these used 22 vCPU-minutes."]}}